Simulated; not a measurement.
{"title": "The resistivity that dilute Rh adds to Ru", "method": "Plane-wave PAW DFT in our DFT code, at 570 eV with a Fermi–Dirac smearing of 0.1 eV. In a small cell of 72 sites, r²SCAN relaxed each defect from one or more shaken starts with no symmetry, and the lowest end was searched for lower electronic and magnetic states in each functional but LAK, which is run without spin, and only where r²SCAN finds no moment. A moment that gains under 0.01 eV is dropped. That form, and up to two within 0.2 eV of it, were then relaxed with their symmetry held in a large cell of 216 sites at the crystal's own lattice, which chose between them. The resistivity is that of a lone defect in the infinite metal, to all orders in the large cell's self-consistent potential (on 4×4×4 k-points), and is averaged over its equivalent sites and orientations. One at.% is one defect for each 100 of the crystal's atoms. PBEsol, RPBE and LAK take the same structure, scaled to their own volume of the crystal. It's the cold, dilute limit, with no phonons, clusters or Kondo effect, and with no spin–orbit coupling unless that is named.", "our tests": "In our r²SCAN tests on about ten symmetric defects in six good metals, a denser mesh or a smearing of 0.04 eV changed the resistivity by at most 2%, and a cell of half the size by at most 4% (or 5% for one very weak scatterer). On 28 impurities' places, about twice as many fresh starts of the same kinds found nothing lower by more than about 0.01 eV, but other kinds of start often did. The functionals' spread is no bound on the error. Where H, B, C, N, O, F, P, S, Cl or Ar stands for a host atom, it was also searched from farther off that site. That found a lower form or pair at about one site in five, as their records say. Other guests had that search only in a few roomy hosts. About 600 of the searched sites also had a wider search in VASP, which led to a still lower form or pair at about 4% of them, so some of the rest probably have one too.", "lab check": "This method passed its lab check on elemental metals. The main method differed from the measured residual resistivities of 67 solutes and vacancies, in 12 elemental metals, by 30% on average, where our limit for passing is 35%. The 6 vacancies were off by a factor of 1.6 on average (5 too high), and the 12 solutes in cobalt by a factor of 1.6 on average (11 too low). The worst was a magnetic solute, too low by a factor of 4.9 in r²SCAN, but within a quarter in three other functionals. The main method differed from 6 less certain values, among them Ru's only two, by a factor of 2.3 on average. We found no measurement for Rh, Ir or a compound.", "host": {"formula": "Ru", "structure": "hcp", "space group": "P6_3/mmc (194)", "a, b and c in r²SCAN, Å": [2.705, 2.705, 4.264]}, "defects": [{"defect": "Rh on the Ru site", "the added resistivity in the dilute limit, in µΩ·cm per at.%, as a mean over directions": {"r²SCAN": 0.503, "PBEsol": 0.481, "RPBE": 0.502, "LAK": 0.55}, "the methods' range, as % of their mean": 14, "that resistivity along each axis, in r²SCAN": {"a": 0.547, "c": 0.414}, "that resistivity from the small cell, in r²SCAN": {"relaxed": 0.486, "with the host's atoms left on their sites": 0.439}, "the relaxed defect, in r²SCAN": {"nearest atoms' distances from it, Å (and those of their sites in the perfect crystal)": ["6 Ru at 2.65 (2.64)", "6 Ru at 2.71 (2.70)"], "largest move of a host atom, Å": 0.01, "swelling of the crystal at a fixed number of sites, Å³, from the stress": 0.2, "Bader charge, e": -0.23}, "search": {"starts": 1}}], "series": ["The resistivity of Rh in place of an atom in conductors for wiring", "The resistivity of foreign atoms on the Ru site of Ru"], "structures, in r²SCAN": {"crystal": {"primitive vectors, Å": [[2.7045, 0.0, 0.0], [-1.3523, 2.3422, 0.0], [0.0, 0.0, 4.2635]], "atoms, Å": ["Ru 0 1.5615 1.0659", "Ru 1.3523 0.7807 3.1976"], "supercell, in primitive vectors": [[3, -3, 0], [-3, -6, 0], [0, 0, -4]]}, "Rh on the Ru site": {"place in the crystal, Å": [0.0, 1.561, 1.066], "nearest atoms, from there": ["Rh 0 0 0", "Ru 0 1.564 -2.144", "Ru 0 1.564 2.144", "Ru 1.355 -0.782 -2.144", "Ru 1.355 -0.782 2.144", "Ru -1.355 -0.782 -2.144", "Ru -1.355 -0.782 2.144", "Ru 2.711 -0.003 0", "Ru 1.353 2.349 0", "Ru -1.353 2.349 0", "Ru 1.358 -2.346 0", "Ru -1.358 -2.346 0", "Ru -2.711 -0.003 0", "Ru 2.705 1.561 -2.131", "Ru 2.705 1.561 2.131", "Ru 0 -3.123 -2.131", "Ru 0 -3.123 2.131", "Ru -2.705 1.561 -2.131", "Ru -2.705 1.561 2.131", "Ru 0 0 4.267", "Ru 0 0 -4.267"]}}, "run_times": ["r²SCAN relaxation of the perfect crystal in our DFT code (2 atoms): 9 s on 8 vCPUs (AMD EPYC).", "r²SCAN relaxations from several starts, without symmetry, in our DFT code (72 atoms): 1,412 s on 16 vCPUs (Intel Xeon).", "r²SCAN search for lower electronic states in our DFT code (72 atoms): 629 s on 16 vCPUs (AMD EPYC).", "PBEsol stresses of the perfect crystal, for its volume, in our DFT code (2 atoms): 14 s on 8 vCPUs (AMD EPYC).", "PBEsol search for lower electronic states in our DFT code (72 atoms): 149 s on 16 vCPUs (AMD EPYC).", "RPBE stresses of the perfect crystal, for its volume, in our DFT code (2 atoms): 15 s on 8 vCPUs (AMD EPYC).", "RPBE search for lower electronic states in our DFT code (72 atoms): 166 s on 16 vCPUs (AMD EPYC).", "r²SCAN relaxation in our DFT code (216 atoms): 301 s on 16 vCPUs (AMD EPYC).", "r²SCAN residual resistivity in our DFT code, in which at least one calculation stopped for want of memory: 778 s on 16 vCPUs (AMD EPYC).", "r²SCAN residual resistivity in our DFT code (216 atoms): 32 s on one H200.", "PBEsol residual resistivity in our DFT code, in which at least one calculation stopped for want of memory: 284 s on 16 vCPUs (AMD EPYC).", "PBEsol residual resistivity in our DFT code (216 atoms): 25 s on one H200.", "RPBE residual resistivity in our DFT code, in which at least one calculation stopped for want of memory: 368 s on 16 vCPUs (AMD EPYC).", "RPBE residual resistivity in our DFT code (216 atoms): 23 s on one H200.", "LAK stresses of the perfect crystal, for its volume, in our DFT code (2 atoms): 19 s on 8 vCPUs (AMD EPYC).", "LAK residual resistivity in our DFT code, in which at least one calculation stopped for want of memory: 213 s on 16 vCPUs (AMD EPYC).", "LAK residual resistivity in our DFT code (216 atoms): 31 s on one H200.", "r²SCAN residual resistivity in our DFT code, 2 runs (72 atoms): 117 to 130 s each on 16 vCPUs (AMD EPYC).", "r²SCAN single point on the perfect supercell in our DFT code, 2 runs (72 to 216 atoms): 18 to 61 s each on 16 vCPUs (AMD EPYC).", "PBEsol single point on the perfect supercell in our DFT code (216 atoms): 57 s on 16 vCPUs (AMD EPYC).", "RPBE single point on the perfect supercell in our DFT code (216 atoms): 56 s on 16 vCPUs (AMD EPYC).", "r²SCAN stresses of the perfect crystal, for its volume, in our DFT code (2 atoms): 17 s on 8 vCPUs (AMD EPYC)."]}